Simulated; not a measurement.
{"formula": "SrCaB5O9Cl·H2O", "space_group": "P1", "property": "spin–orbit splittings at the band edges", "method": {"name": "r²SCAN with spin–orbit coupling", "program": "dft", "known_error": "In our tests on 11 semiconductors with no atom heavier than tellurium, r²SCAN's split-off energies were typically 5% under the measured ones (in Carrier and Wei, arXiv:cond-mat/0403409), while its gaps are usually too narrow, and its spin splittings have had only one test against measurement (Sakano et al., arXiv:1205.3005)."}, "notes": ["The bands, and so the gap, were made self-consistent with spin–orbit coupling, with no atom moved.", "Coordinates of k are in the reciprocal axes of the conventional cell.", "The remaining notes are on the crystal's structure and ground state.", "The gap in r²SCAN is typically 20 to 30% too narrow, by our tests."], "structure": {"cell": {"a": 6.384, "b": 6.463, "c": 6.602, "alpha": 76.87, "beta": 61.28, "gamma": 60.75}, "sites": [["Sr", "1a", -0.0085, 0.0192, -0.0017], ["Ca", "1a", 0.6705, 0.5347, 0.4598], ["H", "1a", 0.1168, 0.4171, 1.0094], ["H", "1a", 0.8805, 0.5882, -0.0495], ["B", "1a", 0.1889, 0.4231, 0.4506], ["B", "1a", 0.3235, 0.0135, 0.3416], ["B", "1a", 0.5355, 0.9667, 0.89], ["B", "1a", 0.569, 0.0933, 0.4929], ["B", "1a", 0.9751, 0.8628, 0.5511], ["O", "1a", 0.1272, 0.2626, 0.4169], ["O", "1a", 0.2232, 0.853, 0.5085], ["O", "1a", 0.3546, 0.9812, 0.1133], ["O", "1a", 0.4194, 0.3521, 0.4667], ["O", "1a", 0.4331, 0.0264, 0.7319], ["O", "1a", 0.5803, 0.9601, 0.3308], ["O", "1a", 0.8051, 0.8834, 0.8151], ["O", "1a", 0.829, 0.062, 0.4409], ["O", "1a", 0.9358, 0.4496, 0.0447], ["O", "1a", 0.9959, 0.6497, 0.4811], ["Cl", "1a", 0.4663, 0.4813, 0.9254]], "relaxed_in": "r²SCAN", "starting_structure": "a measured one from the Crystallography Open Database"}, "values": {"r²SCAN_gap_without_the_coupling_eV": 6.08, "r²SCAN_gap_with_the_coupling_eV": 6.08, "valence_top_at": "zone-boundary point k = (0.5, 0.5, 0)", "conduction_bottom_at": "Γ", "valence_spin_splitting_meV": 0, "valence_spin_splitting_coefficient_α_eV_Å": "under 0.05", "conduction_spin_splitting_meV": 0, "conduction_spin_splitting_coefficient_α_eV_Å": "under 0.05"}, "ground_state": {"method": "r²SCAN", "program": "dft", "energy_above_hull_meV_per_atom": 0, "magnetic_order": "none"}, "notes_on_the_results": {"notes": ["Without the coupling, neither edge is a threefold level that lies clear of the other bands, so no split-off energy is given.", "Spins at the valence edge: the band's two branches lie within 1 meV of each other. Near the zone-boundary point k = (0.5, 0.5, 0) they have no splitting that is linear in k, or one with a coefficient under 0.05 eV Å. The fit gives about 0.005, which is too small to be resolved here.", "Spins at the conduction edge: the band's two branches lie within 1 meV of each other. Near Γ they have no splitting that is linear in k, or one with a coefficient under 0.05 eV Å. The fit gives about 0.006, which is too small to be resolved here."]}, "run_times": {"this_property": ["r²SCAN+SOC single point with band energies (20 atoms, 4×4×4 k-mesh, with a search for the band edges over many further k-points): 62 s on 16 vCPUs (AMD EPYC)."]}}